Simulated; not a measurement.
{"formula": "Y3RuN", "space_group": "Cmcm", "property": "Mössbauer parameters", "of": {"nucleus": "99Ru"}, "method": {"name": "r²SCAN", "program": "dft", "known_error": "In our tests its isomer shifts missed 11 measured ones by 0.06 mm/s on average, of a range of 1.9."}, "notes": ["The parameters are for atoms at rest. Velocities are for the γ ray of 89.4 keV. The coupling is eQVzz, for the excited level's tabulated quadrupole moment Q of +231 mb (Stone, IAEA, INDC(NDS)-0833, 2021).", "The hyperfine field rests on the calculated magnetic order, leaves out its orbital and dipolar parts, which can be as large, and isn't given as a value. In our tests on two oxides, with parallel spins, it was 0.9 and 2.9 times the measured one.", "The isomer shift is against Ru metal, from the density at the nucleus by a straight line that is fitted to the measured shifts of 11 sites. Four of those are complex ions, which we calculated in salts of our own choice. We haven't compared this nucleus's calculated couplings with measured ones.", "The gradients are those of the magnetic state, whose order, uneven filling of the orbitals or slight distortion can give a site a gradient or an asymmetry that the structure's symmetry forbids."], "caution": "The crystal's structure or ground state is in some doubt; see the notes after the results.", "structure": {"cell": {"a": 3.548, "b": 12.484, "c": 9.083}, "sites": [["Y", "4c", 0, 0.0612, 0.25], ["Y", "8f", 0, 0.3683, 0.0545], ["Ru", "4c", 0, 0.7361, 0.25], ["N", "4a", 0, 0, 0]], "relaxed_in": "r²SCAN", "starting_structure": "a calculated one from the Alexandria database"}, "values": {"sites": {"Ru": {"isomer_shift_mm_per_s": 0.01, "quadrupole_coupling_mm_per_s": -0.37, "Vzz_1e21_V_per_m2": -4.82, "asymmetry": 0.08, "Vzz_axis": "along a", "contact_hyperfine_field_T": null}}}, "ground_state": {"method": "r²SCAN", "program": "dft", "energy_above_hull_meV_per_atom": 112, "magnetic_order": "ferromagnetic", "kind_of_order_is_decided_in_this_method": false}, "notes_on_the_results": {"notes": ["At Ru the calculation gives a contact hyperfine field of +2.2 T, counted as positive along the crystal's net spin moment.", "By Löwdin's projections, Ru's d orbitals hold 7.62 electrons, and dxy + dx²−y² − (dxz + dyz)/2 − dz² is +0.10, with z along the axis of Vzz. These counts move charge from anions to cations, so they compare only between sites with like neighbours, and to about 0.03 electron. A positive imbalance makes Vzz more positive, but uneven p orbitals, which aren't counted, often outweigh it.", "The remaining notes are on the crystal's structure and ground state.", "The magnetic order is undecided, since a rougher run with opposed spins, which are slight within the atomic spheres, ended near or below parallel spins and wasn't followed up. DFT often gives a metal weak moments that the real one lacks, so this one's may not be real."]}, "run_times": {"this_property": ["r²SCAN single point with electric field gradients, 2 runs (10 atoms, spin-polarised): 80 s (960 k-points) and 3.0 min (2,100 k-points) on 16 vCPUs (Intel Xeon).", "r²SCAN single point (10 atoms, 432 k-points, spin-polarised): 63 s on 16 vCPUs (Intel Xeon).", "Together these used 86 vCPU-minutes."]}}